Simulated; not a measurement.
{"formula": "YFe2I8", "space_group": "C2/m", "property": "relaxed structure and formation energy", "method": {"name": "r²SCAN+U+rVV10 (U = 2.5 eV on Fe)", "program": "our DFT code", "known_error": "On oxides and halides with a U in our tests, it missed measured formation enthalpies by 0.03 eV per atom and volumes by 2% on average. Its competing phases and elements may have used any of our builds. Put on one zero, their energies agreed within 0.13 meV per atom in nine of ten, but about one magnetic run in fifty ended in another state."}, "notes": ["A learned potential took the relaxation's first steps, and DFT finished it. No distortion of lower symmetry was looked for, except any that an order of spins or orbitals brings, so the crystal may be unstable against one.", "The values with spin–orbit coupling rest on a further run, with no atom moved and the spins started along c. All the others leave it out. In our tests on six compounds, our DFT code and VASP differed by 0.01 eV per atom on average in the coupling's effect on the formation energy.", "The hull is built from a list of measured and predicted phases of these elements, in the same method. Most of those were relaxed by a learned potential and then loosely by DFT, which in a few left the potential's cell as it was.", "The energies of the metals with a U, and of O₂, F₂ and Cl₂, each have a shift that is fitted to measured formation enthalpies.", "A label such as I1 counts that element's sites, in the structure's order.", "Our list of phases has no other structure of this formula, so none was compared.", "Its gap is called direct or indirect in the zone of the magnetic cell, which is twice as large as the crystal's primitive cell and folds its bands.", "In our tests on five chlorides and bromides, the gap in r²SCAN with a U was up to 1.5 eV too narrow.", "r²SCAN+U+rVV10 can choose the wrong magnetic order, or give one to a crystal that really has none."], "caution": "Some of these results are doubtful; see the notes after them.", "values": {"formation_energy_eV_per_atom": -0.675, "energy_above_hull_meV_per_atom": 151, "band_gap_eV": 0.43, "gap_is_direct": true, "least_direct_gap_eV": 0.43, "density_g_per_cm3": 3.91, "volume_Å3_per_atom": 46.95, "magnetic_order": "antiferromagnetic", "kind_of_order_is_decided_in_this_method": true, "net_moment_μB_per_formula_unit": 0.0, "formation_energy_with_spin_orbit_eV_per_atom": -0.661, "band_gap_with_spin_orbit_eV": 0.33, "dimensions_of_bonding": 1, "is_polar": false, "nearest_neighbours_Å": {"Fe–I": 2.6, "Y–I": 2.92}, "neighbours": {"Y": "6 I (2 at 2.92 and 4 at 3.10 Å) [YI₆ octahedron, angles 87 to 93°]", "Fe": "4 I (2 at 2.60, 1 at 2.61 and 1 at 2.62 Å) and 1 Fe at 2.83 Å [FeI₄ tetrahedron, angles 107 to 114°]", "I1": "2 Fe at 2.61 and 2.62 Å (66° apart)", "I2": "1 Y at 2.92 Å", "I3": "1 Fe at 2.60 Å and 1 Y at 3.10 Å"}, "shortest_distances_of_other_pairs_Å": {"Y–Fe": 3.69}, "lowest_mixture_of_other_formulas": [{"formula": "FeI2", "space_group": "C2/m", "share_of_atoms": 0.545, "formation_energy_eV_per_atom": -0.431, "structure_is_from": "the Materials Project"}, {"formula": "YI3", "space_group": "R-3", "share_of_atoms": 0.364, "formation_energy_eV_per_atom": -1.624, "structure_is_from": "the Materials Project"}, {"formula": "I2", "share_of_atoms": 0.091}], "energy_above_that_mixture_meV_per_atom": 151}, "structure": {"cell": {"a": 10.697, "b": 11.458, "c": 10.171, "beta": 124.05}, "sites": [["Y", "2a", 0, 0, 0], ["Fe", "4i", 0.0206, 0, 0.6501], ["I", "4i", 0.2459, 0, 0.6161], ["I", "4i", 0.3209, 0, 0.2551], ["I", "8j", 0.0495, 0.1857, 0.8117]], "relaxed_in": "r²SCAN+U+rVV10 (U = 2.5 eV on Fe)", "before_relaxation": {"source": "a calculated one from the Alexandria database", "space_group": "C2/m", "cell": {"a": 10.407, "b": 12.243, "c": 10.241, "beta": 117.03}, "sites": [["Y", "2a", 0, 0, 0], ["Fe", "4i", 0.0217, 0, 0.6473], ["I", "4i", 0.2329, 0, 0.5769], ["I", "4i", 0.3074, 0, 0.2071], ["I", "8j", 0.0541, 0.1725, 0.8049]]}}, "notes_on_the_results": {"notes": ["The crystal's relaxation moved far from the starting structure.", "Through its 6 I, Y shares edges with 2 Fe. Through its 4 I, Fe shares edges with 1 Y and 1 Fe.", "The strongest bonds, judged by their lengths, form chains, and the shortest contact between those is I–I at 4.05 Å.", "The formation energy is relative to hcp Y (ferromagnetic in r²SCAN+rVV10, unlike the real metal; the moments lower that metal by about 40 meV per Y atom), Fe's fitted energy and solid I₂.", "Occupations of the d shells' natural orbitals, out of 1 for each spin, with U = 2.5 eV on Fe: Fe, majority 1.00 × 4, 0.99 and minority 0.68, 0.22, 0.16, 0.12, 0.08.", "The electrons with a U may settle in several states, and this is the lowest that a search found in this cell.", "Spin–orbit coupling changes the gap by at most a third, and on average narrows the direct gaps by under a third of the least one, so the bands are taken not to be inverted by it. Its band edges weren't searched for again with spin–orbit coupling, so its gap with that may be too wide."]}, "run_times": {"relaxation_and_ground_state": ["The learned potential PET-OMat, first guess at the structure, which DFT may not use (11 atoms): 10 s on 4 vCPUs (AMD EPYC).", "Our DFT code, r²SCAN+U+rVV10 single point, 25 runs (spin-polarised): from 8 s (11 atoms, 36 k-points, light settings) to 2.4 min (22 atoms, 24 k-points, light settings) on 16 vCPUs, summing to 13 min.", "Our DFT code, r²SCAN+U+rVV10 single point, 2 runs (11 atoms): 38 s (3×3×3 k-mesh, spin-polarised) and 40 s (32 k-points, light settings) on 4 vCPUs (Intel Xeon).", "Our DFT code, r²SCAN+U+rVV10 relaxation, 5 runs (spin-polarised): from 20 s (11 atoms, 36 k-points, 2 steps) to 4.1 min (22 atoms, 48 k-points, 6 steps) on 16 vCPUs (Intel Xeon), summing to 6.9 min.", "Our DFT code, r²SCAN+U+rVV10 search for the lowest filling of the orbitals (22 atoms, 4 k-points, spin-polarised, light settings): 1.8 min on 16 vCPUs (Intel Xeon).", "Our DFT code, r²SCAN+U+rVV10 single point with band energies, 3 runs (22 atoms, spin-polarised): from 47 s (18 k-points, bands at 9 k-points) to 2.6 min (48 k-points, bands at 42 k-points) on 16 vCPUs (Intel Xeon), summing to 5.0 min.", "Our DFT code, r²SCAN+U+rVV10+SOC single point with band energies (22 atoms, 18 k-points, bands at 9 k-points): 2.6 min on 16 vCPUs (Intel Xeon).", "Together these used 8.0 vCPU-hours."]}}